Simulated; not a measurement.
{"formula": "Te3Se", "space_group": "Cmmm", "property": "orbital make-up of the electronic states", "method": {"name": "r²SCAN+rVV10, with Löwdin's projections of the states", "program": "our DFT code", "known_error": "In our tests on 61 crystals, our DFT code and VASP agreed within 0.05 eV on a centre and 1 point on a share nine times in ten, but another choice of orbitals often changes a share by 10 to 60% of itself, and typically moves a centre by 0.1 eV, or by 0.3 for an early metal's d and 0.7 for a metal's p."}, "notes": ["Our DFT code projects the states on free atoms' orbitals, made orthogonal by Löwdin's method, and our own script averages over energy, so counts and shares are approximate.", "A shell's centre is the mean energy of the middle 80% of its filled states, over all its element's atoms, and its marks are the means around their 10% and 90% points. Its count includes its share of the bonds, so a formally empty shell has one too.", "Energies are from the Fermi level, and states are counted down to −17 eV. A shell may have gaps between its marks, so its centre is a mean and needn't be a level. Weight in a distant band can pull a mark far out, and the centre too.", "Densities of states are of both spins, and are converged to about 5%, except beside narrow peaks and in dips. Those at the Fermi level are averaged over about 0.1 eV, so beside a steep edge they take in its tail.", "The rest of the states lies in shells that aren't named, such as most elements' outer s, or in no orbital, as between the atoms.", "These states are calculated without spin–orbit coupling, which would split Se 4p and Te 5p."], "values": {"filled_shells": {"Te 5s": {"electrons_per_atom": 1.9, "centre_eV": -11.61, "lower_mark_eV": -13.5, "upper_mark_eV": -6.6}, "Te 5p": {"electrons_per_atom": 3.9, "centre_eV": -3.48, "lower_mark_eV": -7.2, "upper_mark_eV": -0.7}, "Se 4p": {"electrons_per_atom": 4.3, "centre_eV": -3.42, "lower_mark_eV": -6.3, "upper_mark_eV": -0.9}}, "states_at_the_fermi_level_per_eV_per_atom": 0.57, "mean_states_per_eV_per_atom_in_ranges_from_the_fermi_level": {"−1.5 to 0 eV": 0.54, "−0.3 to 0 eV": 0.6, "0 to 0.3 eV": 0.57, "0 to 1.5 eV": 0.55}, "shares_at_the_fermi_level_percent": {"Te 5p": 67, "Se 4p": 25, "Te 5s": 5, "the rest": 3}, "states_at_the_fermi_level_per_eV_per_atom_of_its_element": {"Te 5s": 0.035, "Te 5p": 0.51, "Se 4p": 0.58}}, "structure": {"cell": {"a": 6.132, "b": 8.737, "c": 4.372}, "sites": [["Te", "2a", 0, 0, 0], ["Te", "4j", 0, 0.2553, 0.5], ["Se", "2b", 0.5, 0, 0]], "relaxed_in": "r²SCAN+rVV10", "starting_structure": "a calculated one from the Alexandria database"}, "ground_state": {"method": "r²SCAN+rVV10", "program": "our DFT code", "energy_above_hull_meV_per_atom": 107, "magnetic_order": "none"}, "notes_on_the_results": {"notes": ["Within 1.5 eV of the Fermi level the density of states, per eV and atom and averaged over about 0.1 eV, is highest (0.61) at the upper end of that range. Within 1.5 eV of the Fermi level it is lowest (0.48) at +0.55 eV."]}, "run_times": {"this_property": ["Our DFT code, r²SCAN+rVV10 single point with density of states (4 atoms, 392 k-points, 2,535-point k-mesh for the density of states): 11 s on 16 vCPUs (AMD EPYC)."]}}